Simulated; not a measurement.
{"formula": "Ba2CaAmO6", "space_group": "P2_1/c", "property": "band gap", "method": {"name": "HSE06, without phonons or spin–orbit coupling", "program": "our DFT code", "known_error": "We have no test on such magnets, and in our tests on four magnetic dioxides of actinides HSE06 missed the measured gap by 0.3 eV on average."}, "notes": ["With americium this gap may depend on the code: in our one test, of its diiodide, VASP's was 0.4 eV narrower than our DFT code's.", "Spin–orbit coupling, which is left out, splits a partly filled f shell, and may change this gap markedly.", "Coordinates of k are in the reciprocal axes of the conventional cell.", "The remaining notes are on the crystal's structure and ground state.", "Nearly all the compounds of Am from which the hull is built are copies of like elements' compounds, so a missing competing phase is likelier than usual.", "A partly filled 5f shell has several states in r²SCAN, and a calculation can end in one that is up to 0.1 eV per atom above the lowest, with another gap and another ranking of the magnetic orders. In our tests against measurement, r²SCAN bound trivalent americium too weakly, by about 0.8 eV for each Am atom, and tetravalent by 0.4. So it can make americium divalent where it really isn't.", "r²SCAN puts the filled 5f levels of americium too high and the empty ones too low, so the real gap may be much wider than r²SCAN's, as it was by 1.5 to 2 eV in our tests of three dioxides.", "r²SCAN can choose the wrong magnetic order, or give one to a crystal that really has none."], "caution": "The crystal's structure or ground state is in some doubt; see the notes after the results.", "values": {"band_gap_eV": 2.39, "gap_type": "direct", "valence_top_at": "zone-boundary point k = (0, 0.5, 0)", "conduction_bottom_at": "zone-boundary point k = (0, 0.5, 0)", "least_direct_gap_eV": 2.39, "band_gap_with_spin_orbit_eV": null}, "structure": {"cell": {"a": 6.121, "b": 6.069, "c": 10.572, "beta": 125.16}, "sites": [["Ba", "4e", 0.2519, 0.0171, 0.75], ["Ca", "2a", 0, 0, 0], ["Am", "2d", 0.5, 0, 0.5], ["O", "4e", 0.1987, 0.01, 0.2626], ["O", "4e", 0.277, 0.7128, 0.0325], ["O", "4e", 0.3229, 0.2408, 0.0341]], "relaxed_in": "r²SCAN", "starting_structure": "a guess, made by putting other elements into another crystal's structure, with its cell estimated from like compounds, by learned potentials and a fit to DFT's volumes"}, "ground_state": {"method": "r²SCAN", "program": "our DFT code", "energy_above_hull_meV_per_atom": 0, "band_gap_eV": 0.52, "band_gap_with_spin_orbit_eV": 0.52, "magnetic_order": "ferromagnetic", "kind_of_order_is_decided_in_this_method": false}, "notes_on_the_results": {"notes": ["Both edges belong to the majority spin.", "HSE06 with spin–orbit coupling isn't set up here for magnets. The change that the coupling makes in r²SCAN would leave a gap of 2.39 eV, but what it does to this partly filled shell there needn't hold in HSE06.", "The remaining notes are on the crystal's structure and ground state.", "The ground state's moments on americium are the spins alone, without the orbital moments that spin–orbit coupling brings. The real moments on americium, and their order, may be quite different, or they may vanish.", "The magnetic order is undecided, since the lowest states are too close to rank with confidence.", "The gap depends on the order: in r²SCAN and on the same k-points, another state, with opposed spins and no net moment, has a gap that is 0.08 eV wider."]}, "run_times": {"this_property": ["Our DFT code, HSE06 single point with band energies (20 atoms, 24 k-points, bands at 5 k-points, spin-polarised): 7.4 min on 16 vCPUs (Intel Xeon).", "Our DFT code, PBEsol+U single point, 2 runs (20 atoms, 8 k-points, spin-polarised): 21 to 28 s each on 4 vCPUs (Intel Xeon).", "Our DFT code, PBEsol+U search for the lowest filling of the orbitals (20 atoms, 8 k-points, spin-polarised, light settings): 1.9 min on 4 vCPUs (Intel Xeon).", "Our DFT code, HSE06 single point (20 atoms, 24 k-points, spin-polarised): 4.8 min on 16 vCPUs (Intel Xeon).", "Together these used 3.4 vCPU-hours."]}}